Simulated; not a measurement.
{"material": "amorphous Y₂O₃ on Si", "family": "amorphous insulators on silicon, germanium and other cubic channels", "design": {"channel": "Si", "host": "Y", "guest": null, "share": 0.3, "nitrogen": 0}, "what": "one periodic stack of amorphous Y₂O₃ and Si(001), with two interfaces", "formula": "Y44O82Si88", "method": "A stack is periodic, with two abrupt interfaces on Si(001), and has no native oxide, interlayer, hydrogen or fixed charge. The insulator has just enough extra anions to take the electrons of the faces' cut bonds. The insulator was melted and quenched between the faces by the learned potential PET-MAD, with every mass set to 25 u, under restraints that keep the channel whole, its back bonds free of anions, the anions apart and the film unpolarised. Then r²SCAN relaxed it for up to about eight steps at one k-point, with the channel's inner planes held, and lined up the two sides by the potentials at their atoms. The insulator's edges are medians over 6 cells of the glass alone, which PET-MAD quenched and r²SCAN relaxed. They are from PBE0 with 1/ε∞ of exact exchange, in one snapshot of PET-MAD's zero-point and 300 K vibrations. The channel's edges are HSE06's at r²SCAN's lattice, with the valence edge raised as spin–orbit coupling raises r²SCAN's. The code is our DFT code, but for the channel's lattice and spin–orbit shift and the glass's ε∞, which are VASP's.", "check_against_measurements": {"summary": "This method failed its check, against internal photoemission from one group on 12 channels and photoemission from seven groups on silicon. Between channels, a change in the insulator's conduction edge over the channel's valence edge was 0.68 eV off (root mean square), where 0.5 was allowed and predicting no change gives 0.70. A change of insulator was 0.69 eV off for electrons, against 0.64, and 0.87 for holes, against 0.92. Without silica, both were about twice as far off as predicting no change. Against internal photoemission, the conduction edges of insulators other than silica lay 0.5 eV too low on silicon, on average, and 0.5 eV too high on germanium. Barriers for holes were 0.7 eV too high on average, and Al₂O₃'s and HfO₂'s on silicon 0.9 to 2.3 eV too high. Nine of the alloy channels weren't compared, SiGe among them. The channel's gap, which the barrier for electrons subtracts, is unchecked, as are the density, the permittivity and the bonds.", "properties": {}}, "caveats": ["The potential feels no long-range field, and it sets where the ions near the interface end up, and so the interface's dipole. Melting eight pairs again in r²SCAN moved their mean barriers by up to 0.7 eV, and the standard errors leave that out.", "A stack has a gap if r²SCAN gives it over 0.3 eV at its one k-point. The others are averaged in, and the mean is unsound if they are the majority.", "By our own rule, a cell is partly crystallised if its cations' strongest Bragg peak is over half a perfect crystal's. Glassy ones have 0.15 to 0.4 of it, and some lie between.", "The hybrid's gaps of these glasses can miss those of real films by about 2 eV either way. Silica's is 9.9 eV against a measured 8.9 (Afanas'ev and Stesmans, 2000)."], "against_photoemission": "In this design's mean, the insulator's conduction edge over the channel's valence edge is 0.16 eV below the median of 2 series of measurements (whose values span 0.4 eV), and the barrier for holes is 0.18 eV below the median of 2 series of measurements (whose values span 0.8 eV).", "this_stack": {"electron_barrier_ev": 1.867, "hole_barrier_ev": 2.479, "r2scan_gap_at_one_k_point_ev": 1.15}, "mean_of_all_stacks": {"electron_barrier_ev": 1.638, "hole_barrier_ev": 2.708, "percent_with_a_gap": 100.0}, "partly_crystallised": false, "strongest_bragg_peak_of_the_cations": 0.243, "mean_atom_of_the_channel_faces": {"bonds_to_insulator_anions": 2.0, "bonds_to_insulator_cations": 0.0, "bonds_along_the_face": 0.0, "share_with_under_four_bonds": 0.0}, "largest_force_left_ev_angstrom": 0.056, "quench_ps": 13.8, "structure_from_learned_potential": {"lattice_angstrom": [[10.88, 0.0, 0.0], [0.0, 10.88, 0.0], [0.0, 0.0, 31.468]], "sites_fractional": [["Si", 0.9728, 0.9828, 0.4316], ["Si", 0.2796, 0.2639, 0.4411], ["Si", 0.975, 0.4859, 0.4365], ["Si", 0.2572, 0.786, 0.434], ["Si", 0.4849, 0.9738, 0.4368], ["Si", 0.7612, 0.2775, 0.4373], ["Si", 0.469, 0.4911, 0.4395], ["Si", 0.7713, 0.7565, 0.4233], ["Si", 0.1247, 0.369, 0.3971], ["Si", 0.3821, 0.1258, 0.3935], ["Si", 0.1234, 0.8874, 0.388], ["Si", 0.3626, 0.6286, 0.3936], ["Si", 0.618, 0.3844, 0.394], ["Si", 0.8663, 0.1323, 0.3922], ["Si", 0.6198, 0.8718, 0.3894], ["Si", 0.8831, 0.6167, 0.3843], ["Si", 0.0016, 0.2496, 0.3487], ["Si", 0.2542, 0.0082, 0.3465], ["Si", 0.0058, 0.7519, 0.3448], ["Si", 0.2439, 0.4977, 0.3492], ["Si", 0.5031, 0.2517, 0.3482], ["Si", 0.7466, 0.0021, 0.3471], ["Si", 0.4946, 0.7444, 0.3472], ["Si", 0.7451, 0.4971, 0.3458], ["Si", 0.125, 0.125, 0.3025], ["Si", 0.375, 0.375, 0.3025], ["Si", 0.125, 0.625, 0.3025], ["Si", 0.375, 0.875, 0.3025], ["Si", 0.625, 0.125, 0.3025], ["Si", 0.875, 0.375, 0.3025], ["Si", 0.625, 0.625, 0.3025], ["Si", 0.875, 0.875, 0.3025], ["Si", 0.0, 0.0, 0.2593], ["Si", 0.25, 0.25, 0.2593], ["Si", 0.0, 0.5, 0.2593], ["Si", 0.25, 0.75, 0.2593], ["Si", 0.5, 0.0, 0.2593], ["Si", 0.75, 0.25, 0.2593], ["Si", 0.5, 0.5, 0.2593], ["Si", 0.75, 0.75, 0.2593], ["Si", 0.125, 0.375, 0.2161], ["Si", 0.375, 0.125, 0.2161], ["Si", 0.125, 0.875, 0.2161], ["Si", 0.375, 0.625, 0.2161], ["Si", 0.625, 0.375, 0.2161], ["Si", 0.875, 0.125, 0.2161], ["Si", 0.625, 0.875, 0.2161], ["Si", 0.875, 0.625, 0.2161], ["Si", 0.0, 0.25, 0.1729], ["Si", 0.25, 0.0, 0.1729], ["Si", 0.0, 0.75, 0.1729], ["Si", 0.25, 0.5, 0.1729], ["Si", 0.5, 0.25, 0.1729], ["Si", 0.75, 0.0, 0.1729], ["Si", 0.5, 0.75, 0.1729], ["Si", 0.75, 0.5, 0.1729], ["Si", 0.125, 0.125, 0.1296], ["Si", 0.375, 0.375, 0.1296], ["Si", 0.125, 0.625, 0.1296], ["Si", 0.375, 0.875, 0.1296], ["Si", 0.625, 0.125, 0.1296], ["Si", 0.875, 0.375, 0.1296], ["Si", 0.625, 0.625, 0.1296], ["Si", 0.875, 0.875, 0.1296], ["Si", 0.9992, 0.0004, 0.0845], ["Si", 0.2501, 0.2501, 0.0852], ["Si", 0.9975, 0.505, 0.0883], ["Si", 0.2457, 0.7536, 0.0858], ["Si", 0.4984, 0.9996, 0.0862], ["Si", 0.7495, 0.2487, 0.0876], ["Si", 0.4982, 0.5007, 0.0857], ["Si", 0.7484, 0.7517, 0.0856], ["Si", 0.124, 0.3852, 0.0461], ["Si", 0.3706, 0.1182, 0.0416], ["Si", 0.1196, 0.8732, 0.0391], ["Si", 0.3721, 0.6286, 0.0432], ["Si", 0.6209, 0.3667, 0.0444], ["Si", 0.8733, 0.1304, 0.0423], ["Si", 0.6202, 0.8729, 0.0417], ["Si", 0.8755, 0.6273, 0.0433], ["Si", 0.981, 0.2882, 0.0037], ["Si", 0.2645, 0.9788, 0.996], ["Si", 0.0149, 0.7243, 0.995], ["Si", 0.2292, 0.5223, 0.0011], ["Si", 0.5192, 0.2181, 0.0003], ["Si", 0.7306, 0.0156, 0.0006], ["Si", 0.472, 0.769, 0.9976], ["Si", 0.7641, 0.4803, 0.0054], ["O", 0.2087, 0.0309, 0.9526], ["O", 0.7933, 0.8433, 0.534], ["Y", 0.2081, 0.4735, 0.8911], ["O", 0.2699, 0.9544, 0.5563], ["Y", 0.5026, 0.4739, 0.9392], ["O", 0.7681, 0.3368, 0.6097], ["O", 0.2647, 0.5597, 0.552], ["Y", 0.9896, 0.1279, 0.7399], ["O", 0.7373, 0.7682, 0.7707], ["O", 0.1156, 0.1532, 0.5887], ["Y", 0.3252, 0.5673, 0.6561], ["O", 0.4842, 0.6921, 0.8109], ["O", 0.0644, 0.0635, 0.8818], ["Y", 0.6438, 0.207, 0.7958], ["Y", 0.7283, 0.0325, 0.5278], ["Y", 0.8191, 0.4251, 0.903], ["O", 0.6013, 0.863, 0.6823], ["O", 0.7381, 0.1032, 0.8474], ["O", 0.0405, 0.4753, 0.6213], ["Y", 0.4321, 0.4471, 0.5447], ["O", 0.0038, 0.0126, 0.481], ["Y", 0.111, 0.9283, 0.8269], ["O", 0.6988, 0.534, 0.9625], ["O", 0.6073, 0.378, 0.89], ["O", 0.6261, 0.1168, 0.9827], ["O", 0.7953, 0.6272, 0.889], ["O", 0.0283, 0.2984, 0.7889], ["Y", 0.7753, 0.2809, 0.6858], ["O", 0.8769, 0.8627, 0.4393], ["O", 0.4401, 0.2523, 0.5626], ["O", 0.8663, 0.3844, 0.4538], ["O", 0.1652, 0.6349, 0.8483], ["O", 0.8338, 0.4622, 0.7051], ["O", 0.2455, 0.1934, 0.4858], ["Y", 0.5152, 0.8383, 0.6131], ["O", 0.9742, 0.2224, 0.6741], ["O", 0.8182, 0.3594, 0.8379], ["O", 0.1855, 0.1603, 0.7324], ["O", 0.3169, 0.9045, 0.8598], ["O", 0.4582, 0.4987, 0.6106], ["Y", 0.1063, 0.9537, 0.6014], ["O", 0.9556, 0.034, 0.8014], ["Y", 0.9307, 0.7808, 0.7575], ["Y", 0.1909, 0.6169, 0.778], ["O", 0.5734, 0.0289, 0.5754], ["O", 0.997, 0.5825, 0.7621], ["O", 0.478, 0.271, 0.9545], ["Y", 0.7957, 0.3677, 0.5322], ["O", 0.0199, 0.5622, 0.4774], ["Y", 0.5549, 0.7459, 0.7415], ["O", 0.9066, 0.9376, 0.6124], ["Y", 0.976, 0.0699, 0.9409], ["O", 0.2366, 0.0896, 0.8165], ["Y", 0.0622, 0.1694, 0.5212], ["Y", 0.4438, 0.7612, 0.8753], ["O", 0.3719, 0.8774, 0.4506], ["Y", 0.7253, 0.7531, 0.9334], ["Y", 0.5247, 0.0418, 0.71], ["Y", 0.2249, 0.1899, 0.6681], ["O", 0.8671, 0.5965, 0.5461], ["O", 0.9551, 0.7616, 0.9491], ["Y", 0.5549, 0.2002, 0.619], ["O", 0.8432, 0.2085, 0.9147], ["Y", 0.9867, 0.6748, 0.8817], ["O", 0.6827, 0.1021, 0.6689], ["Y", 0.631, 0.1752, 0.9028], ["O", 0.8962, 0.7236, 0.6684], ["Y", 0.4653, 0.3897, 0.7242], ["Y", 0.9511, 0.7504, 0.4981], ["Y", 0.871, 0.7468, 0.5962], ["Y", 0.4017, 0.0816, 0.5315], ["Y", 0.0685, 0.5331, 0.5543], ["O", 0.8006, 0.2294, 0.7527], ["O", 0.372, 0.8752, 0.9844], ["O", 0.2972, 0.3779, 0.6843], ["Y", 0.8642, 0.4252, 0.775], ["O", 0.4759, 0.1254, 0.8609], ["O", 0.9187, 0.9484, 0.7202], ["O", 0.0658, 0.7581, 0.5615], ["O", 0.1806, 0.7569, 0.477], ["Y", 0.4139, 0.0061, 0.8039], ["O", 0.8716, 0.3854, 0.9869], ["Y", 0.2298, 0.2712, 0.7888], ["O", 0.4098, 0.5586, 0.8865], ["O", 0.7917, 0.9535, 0.9587], ["O", 0.0116, 0.4844, 0.9008], ["O", 0.4022, 0.8949, 0.7407], ["O", 0.1433, 0.8167, 0.7683], ["O", 0.6367, 0.4784, 0.5526], ["O", 0.9363, 0.8086, 0.8327], ["O", 0.4732, 0.5896, 0.7056], ["O", 0.6129, 0.4082, 0.7785], ["O", 0.5884, 0.3475, 0.671], ["O", 0.4576, 0.1925, 0.76], ["Y", 0.6493, 0.6724, 0.5278], ["O", 0.3422, 0.7724, 0.6405], ["Y", 0.6461, 0.5064, 0.6251], ["O", 0.2943, 0.4685, 0.9589], ["Y", 0.7442, 0.9081, 0.8244], ["O", 0.0591, 0.2318, 0.9659], ["O", 0.4149, 0.1171, 0.658], ["O", 0.5087, 0.5523, 0.4841], ["O", 0.4793, 0.765, 0.5484], ["O", 0.3752, 0.3766, 0.4561], ["Y", 0.9957, 0.5605, 0.6836], ["Y", 0.9297, 0.1891, 0.8443], ["Y", 0.2824, 0.7582, 0.538], ["O", 0.5211, 0.7102, 0.9526], ["O", 0.6719, 0.7056, 0.6051], ["O", 0.004, 0.3528, 0.5389], ["O", 0.1266, 0.6255, 0.9854], ["O", 0.3324, 0.4561, 0.7854], ["O", 0.6315, 0.8427, 0.8807], ["O", 0.7515, 0.6857, 0.4676], ["Y", 0.2413, 0.8442, 0.7011], ["O", 0.1824, 0.6441, 0.7026], ["O", 0.2422, 0.3015, 0.8636], ["Y", 0.7986, 0.9283, 0.6699], ["O", 0.7145, 0.2291, 0.4834], ["Y", 0.4972, 0.4956, 0.8253], ["Y", 0.9653, 0.2791, 0.6085], ["Y", 0.2764, 0.1165, 0.8869], ["O", 0.5413, 0.0219, 0.4819], ["O", 0.6101, 0.0021, 0.7795], ["O", 0.1669, 0.9864, 0.6633], ["O", 0.8629, 0.1651, 0.5498]]}, "structure_after_r2scan": {"lattice_angstrom": [[10.88, 0.0, 0.0], [0.0, 10.88, 0.0], [0.0, 0.0, 31.468]], "sites_fractional": [["Si", 0.973, 0.9806, 0.4296], ["Si", 0.2827, 0.2617, 0.4389], ["Si", 0.9774, 0.4841, 0.4345], ["Si", 0.2578, 0.7862, 0.4315], ["Si", 0.4869, 0.9723, 0.435], ["Si", 0.7637, 0.2766, 0.4358], ["Si", 0.4719, 0.4899, 0.4378], ["Si", 0.7735, 0.7532, 0.4219], ["Si", 0.1268, 0.3676, 0.3961], ["Si", 0.3848, 0.1246, 0.3922], ["Si", 0.1242, 0.8881, 0.3863], ["Si", 0.364, 0.6277, 0.3929], ["Si", 0.6202, 0.384, 0.3933], ["Si", 0.8667, 0.1313, 0.3911], ["Si", 0.6214, 0.8693, 0.3887], ["Si", 0.8845, 0.6149, 0.3828], ["Si", 0.0021, 0.2495, 0.348], ["Si", 0.2557, 0.0087, 0.3456], ["Si", 0.0059, 0.752, 0.3441], ["Si", 0.245, 0.4974, 0.3485], ["Si", 0.5044, 0.2522, 0.3474], ["Si", 0.7467, 0.0007, 0.3465], ["Si", 0.4946, 0.7439, 0.3465], ["Si", 0.7456, 0.4964, 0.3449], ["Si", 0.125, 0.125, 0.3025], ["Si", 0.375, 0.375, 0.3025], ["Si", 0.125, 0.625, 0.3025], ["Si", 0.375, 0.875, 0.3025], ["Si", 0.625, 0.125, 0.3025], ["Si", 0.875, 0.375, 0.3025], ["Si", 0.625, 0.625, 0.3025], ["Si", 0.875, 0.875, 0.3025], ["Si", 0.0, 0.0, 0.2593], ["Si", 0.25, 0.25, 0.2593], ["Si", 0.0, 0.5, 0.2593], ["Si", 0.25, 0.75, 0.2593], ["Si", 0.5, 0.0, 0.2593], ["Si", 0.75, 0.25, 0.2593], ["Si", 0.5, 0.5, 0.2593], ["Si", 0.75, 0.75, 0.2593], ["Si", 0.125, 0.375, 0.2161], ["Si", 0.375, 0.125, 0.2161], ["Si", 0.125, 0.875, 0.2161], ["Si", 0.375, 0.625, 0.2161], ["Si", 0.625, 0.375, 0.2161], ["Si", 0.875, 0.125, 0.2161], ["Si", 0.625, 0.875, 0.2161], ["Si", 0.875, 0.625, 0.2161], ["Si", 0.0, 0.25, 0.1729], ["Si", 0.25, 0.0, 0.1729], ["Si", 0.0, 0.75, 0.1729], ["Si", 0.25, 0.5, 0.1729], ["Si", 0.5, 0.25, 0.1729], ["Si", 0.75, 0.0, 0.1729], ["Si", 0.5, 0.75, 0.1729], ["Si", 0.75, 0.5, 0.1729], ["Si", 0.125, 0.125, 0.1296], ["Si", 0.375, 0.375, 0.1296], ["Si", 0.125, 0.625, 0.1296], ["Si", 0.375, 0.875, 0.1296], ["Si", 0.625, 0.125, 0.1296], ["Si", 0.875, 0.375, 0.1296], ["Si", 0.625, 0.625, 0.1296], ["Si", 0.875, 0.875, 0.1296], ["Si", 0.0005, 0.9995, 0.0842], ["Si", 0.2511, 0.2496, 0.0849], ["Si", 0.9995, 0.5039, 0.0877], ["Si", 0.2475, 0.7522, 0.0855], ["Si", 0.499, 0.999, 0.0859], ["Si", 0.7501, 0.2481, 0.0872], ["Si", 0.4995, 0.4996, 0.0852], ["Si", 0.7499, 0.7505, 0.0852], ["Si", 0.1271, 0.385, 0.0449], ["Si", 0.3721, 0.118, 0.0408], ["Si", 0.1222, 0.8723, 0.0386], ["Si", 0.3748, 0.6283, 0.0423], ["Si", 0.6225, 0.3664, 0.0432], ["Si", 0.8757, 0.1302, 0.042], ["Si", 0.6222, 0.8724, 0.0413], ["Si", 0.8778, 0.6269, 0.0423], ["Si", 0.9842, 0.2868, 0.0025], ["Si", 0.2684, 0.9765, 0.9953], ["Si", 0.0194, 0.7236, 0.9941], ["Si", 0.2324, 0.5227, 0.9996], ["Si", 0.5217, 0.2159, 0.999], ["Si", 0.7342, 0.0147, 0.0003], ["Si", 0.4757, 0.769, 0.9965], ["Si", 0.768, 0.4786, 0.0042], ["O", 0.2126, 0.0286, 0.9516], ["O", 0.8002, 0.8389, 0.5327], ["Y", 0.2161, 0.4678, 0.8899], ["O", 0.2795, 0.9463, 0.5545], ["Y", 0.5098, 0.4673, 0.9383], ["O", 0.7814, 0.3359, 0.6083], ["O", 0.2711, 0.5542, 0.5466], ["Y", 0.9973, 0.1198, 0.7391], ["O", 0.7479, 0.7665, 0.768], ["O", 0.1217, 0.1461, 0.5846], ["Y", 0.3364, 0.5636, 0.6571], ["O", 0.4909, 0.6895, 0.8094], ["O", 0.0703, 0.056, 0.8808], ["Y", 0.6522, 0.2041, 0.7953], ["Y", 0.7349, 0.0272, 0.5268], ["Y", 0.8264, 0.4193, 0.902], ["O", 0.6115, 0.8565, 0.6808], ["O", 0.7464, 0.0985, 0.846], ["O", 0.0518, 0.4701, 0.6195], ["Y", 0.4385, 0.4424, 0.5439], ["O", 0.0043, 0.0089, 0.4791], ["Y", 0.1201, 0.9214, 0.827], ["O", 0.7026, 0.5314, 0.9612], ["O", 0.6172, 0.3705, 0.8896], ["O", 0.6293, 0.1149, 0.9818], ["O", 0.8041, 0.6229, 0.8889], ["O", 0.0374, 0.288, 0.7873], ["Y", 0.7857, 0.2748, 0.6841], ["O", 0.8794, 0.8594, 0.4367], ["O", 0.4477, 0.2476, 0.5618], ["O", 0.8693, 0.3829, 0.4513], ["O", 0.174, 0.6304, 0.8476], ["O", 0.8472, 0.454, 0.7039], ["O", 0.2495, 0.1911, 0.4837], ["Y", 0.5221, 0.8321, 0.6121], ["O", 0.9854, 0.2161, 0.6726], ["O", 0.8272, 0.3534, 0.8364], ["O", 0.1941, 0.1503, 0.7316], ["O", 0.3253, 0.8989, 0.859], ["O", 0.4633, 0.4963, 0.6093], ["Y", 0.1155, 0.9478, 0.5992], ["O", 0.9614, 0.0247, 0.8004], ["Y", 0.9431, 0.7744, 0.7574], ["Y", 0.2029, 0.613, 0.7775], ["O", 0.5791, 0.023, 0.5736], ["O", 0.0097, 0.5756, 0.7605], ["O", 0.4796, 0.266, 0.9529], ["Y", 0.8022, 0.3626, 0.5319], ["O", 0.0235, 0.56, 0.4753], ["Y", 0.5651, 0.7408, 0.7401], ["O", 0.9155, 0.9297, 0.6108], ["Y", 0.983, 0.0651, 0.9405], ["O", 0.2456, 0.0828, 0.8155], ["Y", 0.0649, 0.1659, 0.5187], ["Y", 0.4525, 0.7565, 0.8751], ["O", 0.3729, 0.8768, 0.4485], ["Y", 0.732, 0.7511, 0.9327], ["Y", 0.5377, 0.035, 0.7095], ["Y", 0.2344, 0.1836, 0.6681], ["O", 0.8737, 0.5916, 0.5443], ["O", 0.9609, 0.7629, 0.948], ["Y", 0.562, 0.1918, 0.6183], ["O", 0.8501, 0.2031, 0.9132], ["Y", 0.9948, 0.6695, 0.8817], ["O", 0.6945, 0.0949, 0.6668], ["Y", 0.6399, 0.1679, 0.9021], ["O", 0.9083, 0.7142, 0.6656], ["Y", 0.4763, 0.3822, 0.7236], ["Y", 0.957, 0.7478, 0.4967], ["Y", 0.8801, 0.7389, 0.5949], ["Y", 0.4082, 0.0774, 0.5307], ["Y", 0.0761, 0.5289, 0.5524], ["O", 0.8086, 0.2223, 0.7511], ["O", 0.3753, 0.874, 0.9821], ["O", 0.3066, 0.3722, 0.6844], ["Y", 0.8775, 0.4173, 0.7737], ["O", 0.4839, 0.1194, 0.8599], ["O", 0.9341, 0.9388, 0.7181], ["O", 0.0743, 0.7519, 0.5592], ["O", 0.1816, 0.7571, 0.4745], ["Y", 0.4239, 0.999, 0.8035], ["O", 0.8751, 0.3838, 0.985], ["Y", 0.2397, 0.2643, 0.7875], ["O", 0.4199, 0.5533, 0.885], ["O", 0.795, 0.9544, 0.9578], ["O", 0.0198, 0.478, 0.8982], ["O", 0.4128, 0.8898, 0.7392], ["O", 0.1542, 0.8118, 0.7679], ["O", 0.6425, 0.4729, 0.5517], ["O", 0.9456, 0.7995, 0.8313], ["O", 0.4874, 0.5821, 0.7043], ["O", 0.6203, 0.4036, 0.7774], ["O", 0.598, 0.3406, 0.6691], ["O", 0.4669, 0.1876, 0.7589], ["Y", 0.6573, 0.6669, 0.5273], ["O", 0.3524, 0.7674, 0.6412], ["Y", 0.6523, 0.5004, 0.6238], ["O", 0.2996, 0.469, 0.9575], ["Y", 0.7556, 0.9044, 0.8227], ["O", 0.0608, 0.2302, 0.9643], ["O", 0.425, 0.1107, 0.6579], ["O", 0.5128, 0.5491, 0.4826], ["O", 0.4866, 0.7576, 0.5476], ["O", 0.3787, 0.3742, 0.4528], ["Y", 0.008, 0.553, 0.6827], ["Y", 0.9377, 0.1822, 0.8436], ["Y", 0.291, 0.7522, 0.5343], ["O", 0.527, 0.7114, 0.9514], ["O", 0.6804, 0.6994, 0.6038], ["O", 0.01, 0.3492, 0.537], ["O", 0.1297, 0.6243, 0.9823], ["O", 0.3424, 0.4506, 0.784], ["O", 0.6406, 0.8384, 0.8788], ["O", 0.7558, 0.6825, 0.4663], ["Y", 0.2492, 0.8422, 0.7006], ["O", 0.1926, 0.6412, 0.702], ["O", 0.2487, 0.2956, 0.8618], ["Y", 0.8095, 0.9186, 0.6689], ["O", 0.7189, 0.2276, 0.482], ["Y", 0.5053, 0.4933, 0.8238], ["Y", 0.9772, 0.2753, 0.6071], ["Y", 0.2848, 0.1114, 0.886], ["O", 0.545, 0.0181, 0.4801], ["O", 0.6192, 0.9975, 0.7783], ["O", 0.1777, 0.9823, 0.6606], ["O", 0.8679, 0.1615, 0.5482]]}, "definitions": "The barrier for holes is the channel's valence edge less the insulator's, and that for electrons is the insulator's conduction edge less the channel's. By our own rule, the glass's valence edge passes over one filled level for every 20 anions, which in oxides usually puts it 0.2 to 0.7 eV under the highest, and with nitrogen can put it further. Its conduction edge passes over up to as many empty levels that are spread over fewer than ten atoms.", "run_times": ["r²SCAN and HSE06 on the channel's crystal in our DFT code (8 atoms): 26 s on 16 vCPUs (Intel Xeon).", "melt, quench and vibrations of the glass with PET-MAD, 6 runs (100 atoms): 794 to 1,457 s each on 4 vCPUs (AMD EPYC, Intel Xeon).", "r²SCAN relaxation of the glass in our DFT code, 6 runs (100 atoms): 71 to 793 s each on 16 vCPUs (AMD EPYC, Intel Xeon).", "levels of the glass in our DFT code, once with HSE06 and twice with dielectric-dependent PBE0, 6 runs (100 atoms): 268 to 374 s each on 16 vCPUs (AMD EPYC, Intel Xeon).", "melt and quench of the insulator on the channel with PET-MAD, 10 runs (214 atoms): 526 to 1,783 s each on 16 vCPUs (AMD EPYC, Intel Xeon).", "r²SCAN relaxation of the stack in our DFT code, 10 runs (214 atoms): 92 to 303 s each on 16 vCPUs (AMD EPYC, Intel Xeon)."]}